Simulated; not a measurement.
{"material": "ZrIr₂ on CdTe(001)", "family": "metallic compounds on III–V and II–VI semiconductors", "design": {"semiconductor": "CdTe", "face": "(001)", "contact": "ZrIr2"}, "name": "ZrIr₂ on CdTe(001)", "semiconductor": "CdTe", "semiconductor_face": "(001)", "contact": "ZrIr2", "contact_structure": "relaxed from COD 1522490", "contact_space_group": "Fd-3m", "spin": "none, so any magnetic order is left out", "terminating_element": null, "segregated_element": null, "method": "Periodic cells of alternating semiconductor and contact, each with two interfaces and its own orientation of the contact, which takes the strain. The learned potential PET-MAD chose each cell's endings and arrangement. Our DFT code then relaxed all but the semiconductor's middle in r²SCAN (PAW, 480 eV). A barrier joins r²SCAN's Fermi level to the bulk's HSE06 band edges through the electrostatic potential in that middle, with spin–orbit coupling in the valence edge. It and the interface energy are means of the cell's two interfaces. The interface energy is against the bulk semiconductor and the strained contact, whose strain energy is the learned potential's, at the chemical potentials given, which are in the middle of any range that is left free, and against the pure element for any added atoms. That with no reservoir has each cell at the potentials that favour it least, of those that the two crystals allow. A relaxation has settled once its forces are under 0.12 eV/Å and the next step promises under 0.03 eV, or once they are under 0.35 eV/Å and two steps have gained under 0.03 eV.", "check_against_measurements": {"summary": "This method failed its comparison with measurements on such contacts. Against 47 published barriers of cleanly laid contacts on III–V crystals, nearly all pure metals and two on an antimony-covered face, it was 0.30 eV off (root mean square), and 0.19 eV too low on average. The difference between two contacts on one crystal was 0.22 eV off, which is worse than the 0.17 eV of predicting none, though the difference between two semiconductors under one metal did beat that. These compounds, the ordered alloys and interface energies are unchecked. So these values are this method's, and aren't known to be a real contact's.", "properties": {}}, "notes": ["with one cell, the barrier is that of the arrangement found, and another search could give a different one", "every interface is clean and at 0 K; the search lets the outer 3 to 4 Å of each crystal mix, which for a reactive metal can take up most or all of the contact, as that may be only 11 Å thick", "the search is short and can miss the lowest arrangement, and the barriers have no image lowering or band bending", "the k-mesh is shifted to leave out the zone's centre, so states at a band's very edge aren't sampled; a negative barrier means that the Fermi level lies in the band, and its size is rough", "VASP supplied the band edges' small steps from the k-mesh to the true extrema, and the spin–orbit shift", "the comparison with measurements above has no II–VI crystal; in a separate one, electron barriers on ZnS, ZnTe and CdTe were nearly 0.4 eV too low"], "caution": "Some of these results are doubtful; see the notes after them.", "electron_barrier_eV": 0.81, "hole_barrier_eV": 0.43, "hse06_band_gap_eV": 1.24, "interface_energy_J_per_m2": 1.07, "interface_energy_with_no_reservoir_J_per_m2": 1.79, "values_are": "means over the cells", "cells_without_a_result": 0, "barrier_standard_error_eV": 0.14, "barrier_standard_error_is": "from the 0.14 eV by which such a contact's cells usually scatter", "chemical_potentials_against_the_elements_eV": {"Cd": -0.57, "Te": -0.57, "Zr": -1.12, "Ir": -0.56}, "cells": [{"contact_face": "(100)", "contact_strains_percent": [-0.7, -0.7], "area_angstrom2": 107.6, "formula": "Cd33Ir56Te42Zr32", "electron_barrier_eV": 0.81, "hole_barrier_eV": 0.43, "interface_energy_J_per_m2": 1.07, "rough_electron_barriers_at_the_semiconductors_upper_and_lower_faces_from_the_field_in_its_middle_eV": [0.92, 0.71], "k_mesh": [4, 4, 1], "largest_force_eV_per_angstrom": 0.104, "relaxation_settled": true, "thickest_mixed_layer_angstrom": 0.0, "contact_atoms": 88, "contact_atoms_over_3.6_angstrom_from_the_semiconductors": 56, "structure_from_the_learned_potential": {"lattice_angstrom": [[4.639, 9.278, 0.0], [-9.278, 4.639, 0.0], [4.65, 2.459, 38.174]], "species": ["Ir", "Ir", "Ir", "Ir", "Ir", "Ir", "Ir", "Ir", "Zr", "Zr", "Zr", "Zr", "Ir", "Ir", "Ir", "Ir", "Ir", "Ir", "Ir", "Ir", "Zr", "Zr", "Zr", "Zr", "Te", "Te", "Te", "Te", "Te", "Cd", "Te", "Cd", "Cd", "Cd", "Te", "Te", "Te", "Te", "Te", "Cd", "Cd", "Cd", "Cd", "Cd", "Te", "Te", "Te", "Te", "Te", "Cd", "Cd", "Cd", "Cd", "Cd", "Te", "Te", "Te", "Te", "Te", "Cd", "Cd", "Cd", "Cd", "Cd", "Te", "Te", "Te", "Te", "Te", "Cd", "Cd", "Cd", "Cd", "Cd", "Te", "Te", "Te", "Te", "Te", "Cd", "Cd", "Cd", "Cd", "Cd", "Te", "Te", "Te", "Te", "Te", "Cd", "Cd", "Cd", "Cd", "Te", "Te", "Te", "Te", "Te", "Te", "Zr", "Zr", "Zr", "Zr", "Ir", "Ir", "Ir", "Ir", "Ir", "Ir", "Ir", "Ir", "Zr", "Zr", "Zr", "Zr", "Ir", "Ir", "Ir", "Ir", "Ir", "Ir", "Ir", "Ir", "Zr", "Zr", "Zr", "Zr", "Ir", "Ir", "Ir", "Ir", "Ir", "Ir", "Ir", "Ir", "Zr", "Zr", "Zr", "Zr", "Ir", "Ir", "Ir", "Ir", "Ir", "Ir", "Ir", "Ir", "Zr", "Zr", "Zr", "Zr", "Ir", "Ir", "Ir", "Ir", "Ir", "Ir", "Ir", "Ir", "Zr", "Zr", "Zr", "Zr"], "cartesian_positions_angstrom": [[-1.137, 5.156, -15.712], [-3.424, 12.077, -15.551], [1.174, 9.612, -15.477], [-5.77, 7.376, -15.483], [3.772, 9.007, -15.41], [-3.218, 6.687, -15.258], [-0.965, 11.129, -15.202], [1.269, 4.058, -15.156], [1.459, 6.918, -14.772], [-0.949, 2.453, -14.774], [-3.226, 9.317, -14.687], [-5.462, 4.745, -14.673], [-1.074, 7.09, -13.812], [-3.514, 2.472, -13.797], [-8.168, 4.793, -13.734], [-5.884, 9.45, -13.766], [-2.595, 4.774, -13.587], [-5.077, 11.796, -13.515], [-0.342, 9.576, -13.12], [-7.039, 7.108, -13.137], [2.564, 9.321, -13.003], [-2.281, 11.707, -12.948], [0.178, 4.716, -12.757], [-4.264, 6.981, -12.711], [-0.211, 1.916, -11.946], [0.739, 7.454, -11.792], [-6.2, 4.917, -11.663], [-2.574, 9.147, -11.658], [-6.582, 8.906, -11.179], [-4.1, 2.115, -11.11], [-2.441, 4.937, -10.975], [-4.93, 11.735, -10.854], [0.087, 4.629, -9.074], [-4.538, 4.681, -8.6], [0.033, 11.285, -8.259], [-4.637, 7.299, -8.177], [-4.714, 11.278, -8.199], [0.06, 2.044, -8.221], [-0.016, 7.2, -8.181], [2.273, 6.971, -6.57], [-2.178, 2.301, -6.548], [-2.314, 6.968, -6.551], [-2.421, 11.589, -6.602], [-6.953, 6.978, -6.548], [2.32, 9.278, -4.92], [-2.32, 4.639, -4.92], [-2.32, 9.278, -4.92], [-6.959, 4.639, -4.92], [-6.959, 9.278, -4.92], [-4.639, 9.278, -3.28], [0.0, 0.0, -3.28], [0.0, 4.639, -3.28], [0.0, 9.278, -3.28], [-4.639, 4.639, -3.28], [-4.639, 11.598, -1.64], [0.0, 2.32, -1.64], [0.0, 6.959, -1.64], [0.0, 11.598, -1.64], [-4.639, 6.959, -1.64], [-2.32, 6.959, 0.0], [-2.32, 11.598, 0.0], [-6.959, 6.959, 0.0], [2.32, 6.959, 0.0], [-2.32, 2.32, 0.0], [-2.32, 9.278, 1.64], [-6.959, 4.639, 1.64], [-6.959, 9.278, 1.64], [2.32, 9.278, 1.64], [-2.32, 4.639, 1.64], [0.0, 4.639, 3.28], [0.0, 9.278, 3.28], [-4.639, 4.639, 3.28], [-4.639, 9.278, 3.28], [0.0, 0.0, 3.28], [0.0, 6.959, 4.92], [0.0, 11.598, 4.92], [-4.639, 6.959, 4.92], [-4.639, 11.598, 4.92], [0.0, 2.32, 4.92], [-6.989, 6.872, 6.583], [2.288, 7.04, 6.561], [-2.306, 2.241, 6.633], [-2.28, 6.866, 6.523], [-2.308, 11.733, 6.57], [-1.914, 9.276, 8.046], [2.038, 4.64, 8.066], [-2.693, 4.633, 8.137], [-6.804, 4.651, 8.31], [2.444, 9.232, 8.336], [-4.589, 9.334, 8.496], [0.377, 9.331, 10.202], [-1.614, 4.858, 10.582], [-7.821, 4.544, 10.873], [-4.35, 11.121, 10.854], [-6.243, 7.353, 11.118], [-4.643, 3.225, 11.468], [-1.218, 1.642, 11.498], [0.982, 6.228, 11.488], [-2.413, 7.895, 11.574], [2.93, 8.166, 12.518], [-1.924, 10.58, 12.639], [0.586, 3.549, 12.679], [-4.165, 5.882, 12.701], [-0.001, 8.417, 12.809], [-2.303, 3.708, 12.995], [-6.936, 5.85, 13.236], [-4.718, 10.548, 13.386], [-6.067, 8.479, 13.532], [0.876, 10.859, 13.508], [-1.374, 6.221, 13.514], [-3.738, 13.139, 13.592], [1.613, 5.935, 14.461], [-0.79, 1.276, 14.481], [-5.39, 3.602, 14.521], [-3.089, 8.292, 14.527], [1.725, 8.785, 14.861], [-0.609, 4.208, 15.017], [-2.87, 11.229, 15.145], [-5.209, 6.645, 15.156], [-0.754, 9.601, 15.225], [-3.089, 5.026, 15.23], [-7.746, 7.297, 15.33], [-5.364, 11.985, 15.431], [-3.127, 2.358, 16.202], [-7.81, 4.702, 16.259], [-0.824, 6.994, 16.183], [-5.46, 9.331, 16.311], [1.136, 4.645, 17.04], [-3.444, 6.913, 17.104], [3.313, 9.364, 16.996], [-1.076, 11.529, 17.08], [1.784, 7.217, 17.048], [-2.724, 9.462, 17.136], [-0.46, 2.568, 17.157], [-5.086, 4.831, 17.052], [-2.003, 4.703, 18.038], [-6.648, 6.979, 18.076], [0.299, 9.316, 18.071], [-4.297, 11.642, 18.036], [-6.533, 10.243, 18.925], [-1.948, 7.837, 19.093], [-8.942, 5.407, 19.002], [-4.194, 3.29, 18.998], [0.174, 6.253, 18.948], [-4.496, 8.542, 18.949], [-2.164, 1.595, 19.002], [-6.767, 3.912, 18.875], [2.642, 8.196, 19.868], [-2.009, 10.508, 19.921], [0.272, 3.56, 19.839], [-4.288, 5.904, 19.898], [-6.959, 5.857, 20.752], [-2.324, 3.518, 20.853], [-4.667, 10.448, 20.798], [0.016, 8.196, 20.828], [-6.402, 8.421, 20.836], [-1.497, 6.036, 20.998], [-3.699, 12.9, 20.966], [0.642, 10.739, 20.904], [-0.87, 1.26, 21.691], [-5.483, 3.621, 21.681], [1.392, 5.937, 21.649], [-3.187, 8.253, 21.783]]}, "structure_relaxed_in_r2scan": {"lattice_angstrom": [[4.639, 9.278, 0.0], [-9.278, 4.639, 0.0], [4.699, 2.408, 38.2]], "species": ["Ir", "Ir", "Ir", "Ir", "Ir", "Ir", "Ir", "Ir", "Zr", "Zr", "Zr", "Zr", "Ir", "Ir", "Ir", "Ir", "Ir", "Ir", "Ir", "Ir", "Zr", "Zr", "Zr", "Zr", "Te", "Te", "Te", "Te", "Te", "Cd", "Te", "Cd", "Cd", "Cd", "Te", "Te", "Te", "Te", "Te", "Cd", "Cd", "Cd", "Cd", "Cd", "Te", "Te", "Te", "Te", "Te", "Cd", "Cd", "Cd", "Cd", "Cd", "Te", "Te", "Te", "Te", "Te", "Cd", "Cd", "Cd", "Cd", "Cd", "Te", "Te", "Te", "Te", "Te", "Cd", "Cd", "Cd", "Cd", "Cd", "Te", "Te", "Te", "Te", "Te", "Cd", "Cd", "Cd", "Cd", "Cd", "Te", "Te", "Te", "Te", "Te", "Cd", "Cd", "Cd", "Cd", "Te", "Te", "Te", "Te", "Te", "Te", "Zr", "Zr", "Zr", "Zr", "Ir", "Ir", "Ir", "Ir", "Ir", "Ir", "Ir", "Ir", "Zr", "Zr", "Zr", "Zr", "Ir", "Ir", "Ir", "Ir", "Ir", "Ir", "Ir", "Ir", "Zr", "Zr", "Zr", "Zr", "Ir", "Ir", "Ir", "Ir", "Ir", "Ir", "Ir", "Ir", "Zr", "Zr", "Zr", "Zr", "Ir", "Ir", "Ir", "Ir", "Ir", "Ir", "Ir", "Ir", "Zr", "Zr", "Zr", "Zr", "Ir", "Ir", "Ir", "Ir", "Ir", "Ir", "Ir", "Ir", "Zr", "Zr", "Zr", "Zr"], "cartesian_positions_angstrom": [[-1.113, 5.214, -15.719], [-3.394, 12.121, -15.627], [1.162, 9.631, -15.523], [-5.765, 7.498, -15.566], [3.727, 8.947, -15.502], [-3.329, 6.52, -15.228], [-1.024, 11.015, -15.259], [1.292, 4.107, -15.137], [1.422, 6.961, -14.782], [-0.922, 2.442, -14.787], [-3.241, 9.254, -14.67], [-5.497, 4.773, -14.682], [-1.173, 7.181, -13.826], [-3.555, 2.478, -13.894], [-8.22, 4.82, -13.8], [-5.844, 9.428, -13.71], [-2.527, 4.688, -13.601], [-5.065, 11.763, -13.674], [-0.287, 9.595, -13.115], [-6.997, 7.029, -13.196], [2.601, 9.321, -13.059], [-2.283, 11.684, -13.008], [0.189, 4.718, -12.777], [-4.214, 6.875, -12.65], [-0.202, 1.898, -11.93], [0.791, 7.432, -11.842], [-6.209, 4.84, -11.679], [-2.54, 9.099, -11.676], [-6.573, 8.806, -11.216], [-4.052, 2.12, -11.126], [-2.452, 4.908, -10.962], [-4.949, 11.739, -10.988], [-0.008, 4.614, -8.977], [-4.535, 4.649, -8.509], [0.031, 11.249, -8.259], [-4.631, 7.278, -8.173], [-4.719, 11.26, -8.291], [0.064, 2.017, -8.198], [-0.028, 7.208, -8.186], [2.284, 6.967, -6.598], [-2.184, 2.301, -6.539], [-2.311, 6.972, -6.542], [-2.456, 11.59, -6.614], [-6.944, 6.981, -6.538], [2.32, 9.278, -4.92], [-2.32, 4.639, -4.92], [-2.32, 9.278, -4.92], [-6.959, 4.639, -4.92], [-6.959, 9.278, -4.92], [-4.639, 9.278, -3.28], [0.0, 0.0, -3.28], [0.0, 4.639, -3.28], [0.0, 9.278, -3.28], [-4.639, 4.639, -3.28], [-4.639, 11.598, -1.64], [0.0, 2.32, -1.64], [0.0, 6.959, -1.64], [0.0, 11.598, -1.64], [-4.639, 6.959, -1.64], [-2.32, 6.959, 0.0], [-2.32, 11.598, 0.0], [-6.959, 6.959, 0.0], [2.32, 6.959, 0.0], [-2.32, 2.32, 0.0], [-2.32, 9.278, 1.64], [-6.959, 4.639, 1.64], [-6.959, 9.278, 1.64], [2.32, 9.278, 1.64], [-2.32, 4.639, 1.64], [0.0, 4.639, 3.28], [0.0, 9.278, 3.28], [-4.639, 4.639, 3.28], [-4.639, 9.278, 3.28], [0.0, 0.0, 3.28], [0.0, 6.959, 4.92], [0.0, 11.598, 4.92], [-4.639, 6.959, 4.92], [-4.639, 11.598, 4.92], [0.0, 2.32, 4.92], [-6.987, 6.908, 6.58], [2.284, 7.045, 6.562], [-2.306, 2.226, 6.647], [-2.281, 6.902, 6.536], [-2.309, 11.742, 6.573], [-1.914, 9.299, 8.093], [2.035, 4.653, 8.09], [-2.689, 4.647, 8.13], [-6.792, 4.672, 8.31], [2.454, 9.217, 8.361], [-4.596, 9.388, 8.461], [0.383, 9.359, 10.254], [-1.648, 4.843, 10.6], [-7.808, 4.578, 10.902], [-4.25, 11.179, 10.893], [-6.207, 7.325, 11.159], [-4.664, 3.231, 11.493], [-1.226, 1.697, 11.515], [1.005, 6.257, 11.48], [-2.358, 7.866, 11.614], [2.972, 8.195, 12.525], [-1.899, 10.564, 12.676], [0.632, 3.597, 12.698], [-4.155, 5.902, 12.737], [0.018, 8.42, 12.881], [-2.307, 3.756, 13.042], [-7.051, 5.912, 13.25], [-4.798, 10.552, 13.375], [-5.93, 8.429, 13.57], [0.971, 10.855, 13.524], [-1.226, 6.182, 13.614], [-3.621, 13.058, 13.653], [1.643, 5.96, 14.485], [-0.66, 1.285, 14.451], [-5.308, 3.583, 14.519], [-2.97, 8.23, 14.552], [1.819, 8.751, 14.874], [-0.562, 4.043, 15.07], [-2.899, 11.009, 15.148], [-5.206, 6.397, 15.12], [-0.646, 9.589, 15.295], [-2.968, 4.991, 15.328], [-7.577, 7.371, 15.423], [-5.291, 11.986, 15.476], [-3.072, 2.324, 16.161], [-7.749, 4.692, 16.225], [-0.765, 6.976, 16.227], [-5.403, 9.305, 16.315], [1.142, 4.758, 16.994], [-3.458, 7.036, 16.976], [3.368, 9.451, 16.905], [-1.104, 11.668, 16.928], [1.881, 7.3, 17.165], [-2.553, 9.475, 17.293], [-0.231, 2.542, 17.286], [-4.855, 4.837, 17.266], [-1.961, 4.654, 18.064], [-6.607, 6.948, 18.12], [0.307, 9.332, 18.104], [-4.279, 11.627, 18.073], [-6.545, 10.204, 18.95], [-2.022, 7.664, 19.144], [-9.077, 5.275, 19.123], [-4.408, 3.035, 19.13], [0.176, 6.256, 18.942], [-4.486, 8.536, 18.936], [-2.186, 1.673, 18.878], [-6.829, 3.961, 18.796], [2.649, 8.233, 19.884], [-1.978, 10.491, 19.937], [0.298, 3.569, 19.855], [-4.27, 5.856, 19.887], [-6.981, 5.822, 20.71], [-2.364, 3.607, 20.705], [-4.643, 10.425, 20.806], [-0.015, 8.239, 20.752], [-6.343, 8.366, 20.828], [-1.316, 5.984, 21.09], [-3.602, 12.822, 20.991], [0.946, 10.634, 21.01], [-0.85, 1.244, 21.71], [-5.431, 3.569, 21.709], [1.475, 5.94, 21.669], [-3.134, 8.214, 21.745]]}}], "notes_on_the_results": {"notes": ["in cell 1 the two interfaces together are rich in the semiconductor's anions, as the search could choose among a face's endings and add atoms; a real contact with fewer to draw on could have another barrier", "the search could add or remove atoms at the chemical potentials given, as if from a reservoir, and the interface energy includes what that gained; had the two crystals been their only source, with pure elements left over, the same cells would give 1.79 J/m², or less if those elements reacted in turn", "the calculated gap is 0.2 to 0.4 eV narrower than the measured one"]}, "run_times": ["structure search with the learned potential PET-MAD (163 atoms): 1,004 s on 16 vCPUs (AMD EPYC).", "r²SCAN relaxation in our DFT code (163 atoms): 588 s on 60 vCPUs (AMD EPYC).", "r²SCAN single point in our DFT code (163 atoms): 901 s on 60 vCPUs (AMD EPYC)."]}